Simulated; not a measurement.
{"formula": "FeCrO4F", "space_group": "C2/c", "property": "altermagnetism and spin splitting", "method": {"name": "r²SCAN+U (U = 2.5 eV on Fe and 1 eV on Cr)", "program": "dft", "known_error": "Its classing of a given order agreed with a second analysis for all 137 antiferromagnets in our tests, so it is as sure as the calculated order and structure."}, "notes": ["In the calculated order, spins are opposed in all of the Fe–Fe pairs at 3.75 Å and in none at 5.31 Å. The real crystal's pattern can be another.", "The remaining notes are on the crystal's structure and ground state.", "In our tests on oxides, the gap in r²SCAN with a U missed measured ones by 0.5 eV on average, and was about as often too wide as too narrow.", "r²SCAN+U can choose the wrong magnetic order, or give one to a crystal that really has none."], "structure": {"cell": {"a": 7.65, "b": 7.434, "c": 7.507, "beta": 119.99}, "sites": [["Fe", "4a", 0, 0, 0], ["Cr", "4e", 0, 0.3853, 0.25], ["O", "8f", 0.0124, 0.2562, 0.4327], ["O", "8f", 0.2019, 0.4875, 0.8434], ["F", "4e", 0, 0.9299, 0.25]], "relaxed_in": "r²SCAN+U (U = 2.5 eV on Fe and 1 eV on Cr)", "starting_structure": "a calculated one from the Open Quantum Materials Database"}, "values": {"is_altermagnet": false, "largest_spin_moment_within_a_sphere_μB": 3.99, "best_other_order_less_best_altermagnet_meV_per_magnetic_atom": -1.4}, "ground_state": {"method": "r²SCAN+U", "program": "dft", "energy_above_hull_meV_per_atom": 0, "magnetic_order": "antiferromagnetic"}, "notes_on_the_results": {"notes": ["It isn't an altermagnet, since a translation takes one spin's atoms to the other's, which makes the two spins' bands the same at every k-point. Of the orders that were searched, the best altermagnet lies 1.4 meV per Fe higher. That compares the best order of each sort on the structure and k-points of the search's rougher runs, and so leaves out what each gains by relaxing. The two oppose about the same shares of the near pairs of spins, so a list of orders by those shares may show them as one.", "The remaining notes are on the crystal's structure and ground state.", "The crystal's relaxation began in space group P-1 with 14 atoms in the primitive cell, and ended within 0.03 Å of the higher symmetry of space group C2/c."]}}